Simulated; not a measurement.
{"formula": "KZrVF7", "space_group": "Pnna", "property": "magnetic ground state among collinear orders", "method": {"name": "r²SCAN+U (U = 1 eV on V)", "program": "dft", "known_error": "On oxides and halides with a U in our tests, it told rightly whether a magnet has a net moment or is an antiferromagnet in 158 of 184, missed measured ordered moments by 0.3 μB on average, and gave an order to 10 of 11 that really have none. Its competing phases and elements may have used any of our builds. Put on one zero, their energies agreed within 0.13 meV per atom in nine of ten, but about one magnetic run in fifty ended in another state."}, "notes": ["The moments are spins alone, and a site's is that within a sphere whose radius is about 0.4 of its atom's shortest bond.", "This is the lowest state found from 12 collinear starts.", "In our tests on five chlorides and bromides, the gap in r²SCAN with a U was up to 1.5 eV too narrow. We have tested no fluoride, whose gap may be several eV too narrow."], "caution": "Some of these results are doubtful; see the notes after them.", "structure": {"cell": {"a": 11.156, "b": 7.847, "c": 6.413}, "sites": [["K", "4c", 0.25, 0, 0.2291], ["Zr", "4d", 0.594, 0.25, 0.25], ["V", "4d", 0.9028, 0.25, 0.25], ["F", "4d", 0.4149, 0.25, 0.25], ["F", "8e", 0.0444, 0.1846, 0.446], ["F", "8e", 0.1042, 0.0035, 0.8478], ["F", "8e", 0.251, 0.2049, 0.5689]], "relaxed_in": "r²SCAN+U (U = 1 eV on V)", "starting_structure": "a measured one from the Crystallography Open Database"}, "values": {"magnetic_order": "ferromagnetic", "kind_of_order_is_decided_in_this_method": false, "net_moment_μB_per_formula_unit": 3.0, "magnetisation_T": 0.25, "site_moments_μB": {"V": 2.28}}, "ground_state": {"method": "r²SCAN+U", "program": "dft", "energy_above_hull_meV_per_atom": 7}, "notes_on_the_results": {"notes": ["The lowest orders that were compared lie within 1 meV per magnetic atom of each other, so in this method the crystal would order only below about 10 K, if at all, unless other pairs of spins couple more strongly.", "The magnetic order is undecided, since the lowest states are too close to rank with confidence. One of them has opposed spins and no net moment, and the values are for another."]}}